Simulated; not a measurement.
{"formula": "AsS5F", "space_group": "P1", "property": "orbital make-up of the electronic states", "method": {"name": "r²SCAN+rVV10, with Löwdin's projections of the states", "program": "our DFT code", "known_error": "In our tests on 61 crystals, our DFT code and VASP agreed within 0.05 eV on a centre and 1 point on a share nine times in ten, but another choice of orbitals often changes a share by 10 to 60% of itself, and typically moves a centre by 0.1 eV, or by 0.3 for an early metal's d and 0.7 for a metal's p."}, "notes": ["Our DFT code projects the states on free atoms' orbitals, made orthogonal by Löwdin's method, and our own script averages over energy, so counts and shares are approximate.", "A shell's centre is the mean energy of the middle 80% of its filled states, over all its element's atoms, and its marks are the means around their 10% and 90% points. Its count includes its share of the bonds, so a formally empty shell has one too.", "What a shell has below the lowest energy that is counted, as in the 2s bands of N, O and F, is left out, so its count can be short.", "Energies are from the valence-band top, and states are counted down to −12 eV, or −17 for As 4s. A shell may have gaps between its marks, so its centre is a mean and needn't be a level. Weight in a distant band can pull a mark far out, and the centre too.", "The shares of the highest filled and the lowest empty state are means over any states that are degenerate with them. Those within 0.3 eV can differ, since a flatter band nearby can outweigh that state.", "The rest of the states lies in shells that aren't named, such as most elements' outer s, or in no orbital, as between the atoms.", "The remaining notes are on the crystal's structure and ground state.", "The gap in r²SCAN+rVV10 is typically 20 to 30% too narrow, by our tests."], "structure": {"cell": {"a": 4.471, "b": 4.631, "c": 8.088, "alpha": 104.14, "beta": 88.26, "gamma": 100.81}, "sites": [["As", "1a", 0, 0, 0], ["S", "1a", 0.0301, 0.2191, 0.7771], ["S", "1a", 0.0584, 0.71, 0.3356], ["S", "1a", 0.3819, 0.7096, 0.5149], ["S", "1a", 0.6662, 0.4283, 0.3858], ["S", "1a", 0.7462, 0.5144, 0.869], ["F", "1a", 0.375, 0.9183, -0.0148]], "relaxed_in": "r²SCAN+rVV10", "starting_structure": "a calculated one from the Alexandria database"}, "values": {"filled_shells": {"As 4s": {"electrons_per_atom": 1.7, "centre_eV": -9.87, "lower_mark_eV": -14.4, "upper_mark_eV": -2.9}, "As 4p": {"electrons_per_atom": 2.1, "centre_eV": -4.29, "lower_mark_eV": -7.9, "upper_mark_eV": -0.8}, "S 3p": {"electrons_per_atom": 3.9, "centre_eV": -3.62, "lower_mark_eV": -6.9, "upper_mark_eV": -1.1}, "F 2p": {"electrons_per_atom": 5.4, "centre_eV": -5.93, "lower_mark_eV": -8.1, "upper_mark_eV": -4.0}}, "shares_within_0.3_eV_of_the_valence_band_top_percent": {"S 3p": 77, "As 4p": 16, "F 2p": 2, "the rest": 6}, "shares_within_0.3_eV_of_the_conduction_band_bottom_percent": {"S 3p": 69, "As 4p": 7, "F 2p": 1, "the rest": 23}, "shares_of_the_highest_filled_state_percent": {"S 3p": 78, "As 4p": 15, "F 2p": 1, "the rest": 5}, "shares_of_the_lowest_empty_state_percent": {"S 3p": 66, "As 4p": 11, "F 2p": 1, "the rest": 22}}, "ground_state": {"method": "r²SCAN+rVV10", "program": "our DFT code", "energy_above_hull_meV_per_atom": 101, "magnetic_order": "none"}, "run_times": {"this_property": ["Our DFT code, r²SCAN+rVV10 single point with density of states (7 atoms, 144 k-points, 1,183-point k-mesh for the density of states): 27 s on 16 vCPUs (AMD EPYC)."]}}